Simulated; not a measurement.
{"formula": "YScIr", "space_group": "C2/m", "property": "relaxed structure and formation energy", "method": {"name": "r²SCAN", "program": "dft", "known_error": "On alloys and other crystals with few anions or none in our tests, it missed measured formation enthalpies by 0.05 eV per atom and volumes by 1.5% on average. Its competing phases and elements may have used any of our builds. Put on one zero, their energies agreed within 0.13 meV per atom in nine of ten, but about one magnetic run in fifty ended in another state."}, "notes": ["The values with spin–orbit coupling rest on a further run, with no atom moved. All the others leave it out.", "The hull is built from a list of measured and predicted phases of these elements, in the same method. Most of those were relaxed by a learned potential and then loosely by DFT, which in a few left the potential's cell as it was.", "In our tests the cohesive energies of 22 transition metals missed by 0.4 eV per atom on average, and a compound carries its elements' errors in proportion.", "The states at the Fermi level are averaged over about 0.1 eV.", "The formation energy is relative to hcp Y (ferromagnetic in r²SCAN, unlike the real metal; the moments lower that metal by about 40 meV per Y atom), hcp Sc (ferromagnetic in r²SCAN, unlike the real metal; the moments lower that metal by about 40 meV per Sc atom) and fcc Ir."], "structure": {"cell": {"a": 6.252, "b": 6.078, "c": 7.177, "beta": 95.13}, "sites": [["Y", "4i", 0.235, 0, 0.3674], ["Sc", "4g", 0, 0.2551, 0], ["Ir", "4i", 0.2129, 0, 0.7732]], "relaxed_in": "r²SCAN", "before_relaxation": {"source": "a calculated one from the Alexandria database", "space_group": "C2/m", "cell": {"a": 6.252, "b": 6.09, "c": 7.196, "beta": 94.38}, "sites": [["Y", "4i", 0.2371, 0, 0.3669], ["Sc", "4g", 0, 0.2543, 0], ["Ir", "4i", 0.2167, 0, 0.771]]}}, "values": {"formation_energy_eV_per_atom": -0.764, "energy_above_hull_meV_per_atom": 82, "cohesive_energy_eV_per_atom": 5.85, "band_gap_eV": 0.0, "states_at_fermi_level_per_eV_per_atom": 0.89, "unenhanced_sommerfeld_coefficient_mJ_per_K2_per_mol_of_atoms": 2.1, "density_g_per_cm3": 7.97, "volume_Å3_per_atom": 22.64, "magnetic_order": "none", "formation_energy_with_spin_orbit_eV_per_atom": -0.759, "band_gap_with_spin_orbit_eV": 0.0, "states_at_fermi_level_with_spin_orbit_per_eV_per_atom": 0.88, "dimensions_of_bonding": 3, "is_polar": false, "nearest_neighbours_Å": {"Sc–Ir": 2.69, "Y–Ir": 2.89}, "neighbours": {"Y": "5 Ir (4 at 2.89 to 3.23 and 1 at 3.68 Å), 4 Sc (2 at 3.29 and 2 at 3.56 Å) and 4 Y (2 at 3.58, 1 at 3.64 and 1 at 3.67 Å)", "Sc": "4 Ir (2 at 2.69 and 2 at 2.75 Å), 4 Sc (1 at 2.98, 1 at 3.10 and 2 at 3.13 Å) and 4 Y (2 at 3.29 and 2 at 3.56 Å) [distorted cuboctahedron]", "Ir": "4 Sc (2 at 2.69 and 2 at 2.75 Å) and 5 Y (4 at 2.89 to 3.23 and 1 at 3.68 Å)"}, "lowest_mixture_of_other_formulas": [{"formula": "Y7Ir3", "space_group": "Pnma", "share_of_atoms": 0.476, "formation_energy_eV_per_atom": -0.713, "structure_is_by_analogy": true}, {"formula": "Sc11Ir4", "space_group": "Fm-3m", "share_of_atoms": 0.306, "formation_energy_eV_per_atom": -0.746, "structure_is_from": "the Materials Project"}, {"formula": "ScIr", "space_group": "Pm-3m", "share_of_atoms": 0.218, "formation_energy_eV_per_atom": -1.122, "structure_is_from": "the Materials Project"}], "energy_above_that_mixture_meV_per_atom": 48}, "notes_on_the_results": {"notes": ["DFT reaches this structure both by itself and after a learned potential has taken the relaxation's first steps. No distortion of lower symmetry was looked for, except any that an order of spins or orbitals brings, so the crystal may be unstable against one.", "The crystal lies 82 meV per atom above another structure of this formula, one built by analogy with a form of CeIrAl, in space group Pnma. That structure has a formation energy of −0.846 eV per atom and 22.0 Å³ per atom, and is listed with 12 atoms in its primitive cell. On its own mesh of k-points, that structure's gap is zero in r²SCAN.", "No lower state came from starting with parallel or opposed spins."]}, "run_times": {"relaxation_and_ground_state": ["The learned potential PET-MAD, first guess at the structure, which DFT may not use (6 atoms): 19 s on 4 vCPUs (Intel Xeon).", "r²SCAN single point, 12 runs (6 atoms): from 12 s (240 k-points, light settings) to 63 s (256 k-points, spin-polarised, light settings) on 4 vCPUs (Intel Xeon), summing to 5.7 min.", "r²SCAN single point, 6 runs (spin-polarised, light settings): from 8 s (6 atoms, 256 k-points) to 20 s (12 atoms, 128 k-points) on 16 vCPUs, summing to 86 s.", "r²SCAN relaxation (6 atoms, 300 k-points, 6 steps): 16 s on 16 vCPUs (Intel Xeon).", "r²SCAN relaxation (6 atoms, 108 k-points, 4 steps): 13 s on 4 vCPUs (Intel Xeon).", "r²SCAN single point with band energies (6 atoms, 324 k-points, bands at 458 k-points): 15 s on 16 vCPUs (Intel Xeon).", "r²SCAN single point with density of states (6 atoms, 147 k-points, 1,176-point k-mesh for the density of states): 4 s on 16 vCPUs (AMD EPYC).", "r²SCAN+SOC single point with density of states (6 atoms, 147 k-points, 1,176-point k-mesh for the density of states): 12 s on 16 vCPUs (AMD EPYC).", "Together these used 60 vCPU-minutes."]}}